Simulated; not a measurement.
{"film": "amorphous In–Ga–Zn oxide (In:Ga:Zn = 2:3:1)", "defect": "one H in an oxygen vacancy", "method": "Plane-wave PAW DFT in VASP 6.6.1, with the potentials In_d, Ga_d_GW, Zn, O and H, at 450 eV, in a periodic amorphous cell of about 72 metal atoms, made self-consistent at the one k-point (¼, ¼, ¼). Each run begins with a rough one in PBEsol, which in a charged cell gives a BRMIX warning, as it starts from neutral atoms. Every run is a single point at a structure that r²SCAN relaxed in our DFT code, in a cell that a learned potential had quenched. A defect's structure is a minimum from a search about one site. It needn't be the lowest there, nor its charge the stable one. The cell has one defect for about 100 O, and a uniform background cancels any charge. Its O are matched to the perfect film's by the least movement, which also names any vacant site, and a distance from the defect is from the nearest of that site and its H. r²SCAN and LAK are meta-GGAs, and HSE06 is a screened hybrid. A shift is a core electron's binding energy, as XPS sees it, less its element's mean in the perfect cell. An initial-state shift has no hole, and is that of the depth of r²SCAN's 1s level, for the metals too. A shift with the hole comes from the cost in total energy of taking an electron from one atom's O 1s, In 3d, Ga 2p or Zn 2p shell and out of the cell, while the valence electrons relax, without spin, and the atoms and the other core electrons are held. That cost less the 1s level's depth is set against its mean over eight O, or two atoms of that metal, drawn at random from the perfect cell, and the difference is added to the initial-state shift. A defect's cell is aligned with the perfect one on the levels of the half of the atoms that lie furthest from the defect. The atoms described are any hydroxyl's O, the nearest metal to any H on metal and, where electrons are trapped, the nearby metal or pair of metals whose spheres gain most s electrons in r²SCAN. Beside an H, those must also match the metals that hold the electrons in our DFT code. If that leaves no O or no metal, the most changed one is added, which is that within 4 Å whose 1s level the defect moves most, up or down. In, Ga and Zn count as bonded to O within 2.65, 2.35 and 2.5 Å, and to H within 2.45, 2.2 and 2.25, and H to O within 1.3.", "film's_making": "The film is modelled by 8 cubic, periodic and stoichiometric cells of 174 atoms, with no surface and no hydrogen of their own. A learned potential cooled each from a melt, at 10 K/ps from 1,900 to 700 K, at no pressure. r²SCAN relaxed the cells to zero pressure, though a cube keeps a shear stress of about 1 GPa, and aged them: it put a vacancy (neutral, and +2) or a proton at each O, or a hydride beside each metal atom, relaxed, undid that and relaxed again, and kept any form that was over 0.04 eV lower with no O–O or metal–metal bond. A wider search can still find lower ones. A sputtered or ALD film isn't made so, and its structure may differ.", "known_errors": "An initial-state shift can have the wrong sign beside a defect: in our first 450 or so defects, r²SCAN's hole added 0.4 to 1.0 eV at a hydroxyl, and took 0.3 to 1.0 eV from a metal with trapped electrons, 0.2 ± 0.1 from a hydride's metal and 0.1 ± 0.2 from an O beside a vacancy. Beside a charged defect that was alone, with no free carriers, the shifts would be roughly 0.2 eV higher for each positive charge and lower for each negative one, which can be 100% of them, and that isn't added. The few drawn atoms leave the zero of the shifts with a hole unsure by about 0.04 eV, or 8% of a shift of 0.5 eV. In five defects' cells, a cutoff of 600 eV or four k-points moved r²SCAN's shifts by at most 0.01 eV, or 2% of their mean size. Between gases, such shifts were within about 5% of those of PySCF with all electrons, though each metal had only two or three gases. No larger cell was tried, and no second code has repeated a film.", "lab_check": "Against hydroxyls' measured O 1s shifts in eight crystalline hydroxides and oxyhydroxides, r²SCAN's were 14% (0.16 eV) off on average, mostly too small, which passes our bar of 25%. LAK's and HSE06's were 12% off. In amorphous InGaZnO₄, ZnGa₂O₄ and ZnAl₂O₄, seven separations of O 1s from a metal's line, less the same in that metal's own oxide, were 92% (0.23 eV) off in r²SCAN, which misses that bar, though the sources themselves scatter by 0.1 to 0.3 eV. The shifts of metal–metal bonds in GaSe and InSe had the right sign and were 33% too small, but are too few for a test. No shift at a vacancy or a hydride was checked.", "series": "XPS shifts: single H atoms in oxygen vacancies in amorphous In–Ga–Zn oxide (In:Ga:Zn = 2:3:1)", "cell": {"name": "cell 6, site 72", "atoms_with_no_defect": "In24 Ga36 Zn12 O102", "side_Å": 13.13, "film's_density_g/cm³": 5.81}, "charge": "+1", "hydrogen_is": "H on metal", "metals_about_the_vacant_site_in_the_perfect_film": "InGa2", "atoms_within_4_Å_of_the_defect_or_described_below,_by_their_numbers_in_this_cell,_xyz_in_Å": "the vacant site: -0.07 0.04 0.23; H 173: 0.00 0.00 0.00; Ga 46: -0.39 0.70 -1.40; In 16: 1.93 -0.77 0.86; O 85: 0.29 -1.51 2.02; Ga 54: -1.53 -1.49 1.51; O 116: -1.02 2.38 -1.00; O 151: 2.22 -1.27 -1.16; O 78: 1.07 0.69 -2.53; O 149: -1.87 0.01 -2.27; O 114: -2.34 -2.03 -0.01; O 142: -2.63 -0.33 2.40; O 140: 3.22 0.89 0.56; Ga 47: -3.13 -0.75 -1.11; O 143: -3.51 0.85 -0.25; O 166: 1.50 3.23 -0.46; O 147: 0.25 1.12 3.73; O 159: 2.40 -0.34 3.02; Ga 32: 2.14 -0.97 -2.95; Ga 42: 0.70 -0.72 3.88; In 15: 2.59 2.29 -1.91", "atoms": [{"line": "O 1s of atom 159", "is": "the most changed O within 4 Å", "neighbours_(and_how_many_O_each_metal_has)": "Ga at 1.94 Å (5 O), In at 2.12 Å (6 O), Ga at 2.14 Å (5 O), In at 2.25 Å (5 O)", "from_the_defect_Å": 3.74, "in_the_perfect_film": "Ga at 1.90 Å (4 O), Ga at 2.06 Å (5 O), In at 2.13 Å (5 O), In at 2.30 Å (6 O)", "moved_from_there_Å": 0.1, "initial-state_shift_in_r²SCAN_eV": -0.09, "of_which_the_change_from_the_perfect_film_eV": -0.54, "shift_with_the_hole_eV": {"r²SCAN": -0.27, "LAK": -0.31, "HSE06": -0.28}}, {"line": "Ga 2p of atom 46", "is": "the nearest metal to an H on metal", "neighbours": "O at 1.84, 1.84 and 1.85 Å; H at 1.62 Å; nearest metal Ga at 3.11 Å", "from_the_defect_Å": 1.62, "in_the_perfect_film": "O at 1.83, 1.84, 1.85 and 1.85 Å; nearest metal Ga at 3.14 Å", "moved_from_there_Å": 0.06, "initial-state_shift_in_r²SCAN_eV": -0.01, "of_which_the_change_from_the_perfect_film_eV": 0.2, "shift_with_the_hole_eV": {"r²SCAN": -0.16, "LAK": -0.19, "HSE06": -0.2}}], "other_atoms_within_4_Å": {"columns": "the atom (and its neighbours), its distance from the defect in Å, its initial-state shift in r²SCAN, and the change in that from the perfect film, in eV", "rows": ["In 16 (5 O and 1 H, was 6 O) 2.25 0.24 0.08", "O 85 (InGa2Zn) 2.39 1.30 0.21", "Ga 54 (4 O) 2.47 0.66 0.22", "O 116 (InGa2) 2.78 -0.31 -0.05", "O 151 (InGa2) 2.80 -0.65 0.14", "O 78 (In2Ga2) 2.83 -0.12 0.02", "O 149 (Ga3) 2.95 -0.10 -0.09", "O 114 (InGa2) 3.08 0.14 -0.12", "O 142 (InGa2) 3.37 0.36 -0.01", "O 140 (In2Ga) 3.39 0.14 -0.16", "Ga 47 (4 O) 3.41 -0.09 -0.21", "O 143 (InGa2) 3.56 -0.39 -0.16", "O 166 (InGa2) 3.59 -0.32 -0.10", "O 147 (InGa2) 3.67 -0.05 -0.20", "Ga 32 (5 O) 3.77 -0.37 0.03", "Ga 42 (5 O) 3.81 0.38 -0.12", "In 15 (5 O) 3.95 -0.11 -0.10"]}, "initial-state_shifts_in_r²SCAN_of_the_cell's_101_O": {"mean_change_from_the_perfect_film_of_the_12_within_4_Å_eV": -0.09, "greatest_eV": {"here": 1.3, "at_the_same_sites_in_the_perfect_film": 1.09}, "number_over_+0.8_eV": {"here": 2, "at_the_same_sites_in_the_perfect_film": 1}}, "rough_addition_to_the_shifts_beside_the_defect_if_it_were_alone,_with_no_background_or_free_carriers,_as_a_point_charge_in_the_film's_calculated_static_permittivity_eV": 0.2, "mean_seconds_for_one_hole_on_16_vCPUs,_with_the_last_two_starting_from_r²SCAN's_orbitals": {"the start in PBEsol": 306, "r²SCAN": 510, "LAK": 706, "HSE06": 3470}, "run_times": ["r²SCAN ground state, with core levels and field gradients, in VASP, 2 runs (174 atoms): 623 to 726 s each on 16 vCPUs (AMD EPYC, Intel Xeon).", "single points with a core hole in r²SCAN, then LAK, then HSE06, in VASP, 2 runs (174 atoms): 4,931 to 5,059 s each on 16 vCPUs (AMD EPYC).", "LAK ground state, with core levels and field gradients, in VASP (174 atoms): 896 s on 16 vCPUs (AMD EPYC).", "HSE06 ground state, with core levels and field gradients, in VASP (174 atoms): 3,321 s on 16 vCPUs (AMD EPYC)."]}